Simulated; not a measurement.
{"formula": "SrMgIn4", "space_group": "Immm", "property": "electric field gradients and quadrupole couplings", "method": {"name": "r²SCAN", "program": "dft", "known_error": "In our tests on 74 crystals, 83 quadrupole couplings of various elements lay typically 10% from the measured ones, and within 25% four times in five, though small ones can be far off."}, "notes": ["The gradients are for atoms at rest. Vzz is the tensor's principal value of largest size. A coupling is the size of eQVzz/h, for the isotope's tabulated quadrupole moment Q (Stone, IAEA, INDC(NDS)-0833, 2021).", "Spin–orbit coupling is left out, which can move the gradients at and beside In. In our tests it moved some heavy elements' by next to nothing, and Bi's in Bi₂Se₃ by over half."], "caution": "Some of these results are doubtful; see the notes after them.", "structure": {"cell": {"a": 4.678, "b": 7.8, "c": 9.102}, "sites": [["Sr", "2a", 0, 0, 0], ["Mg", "2d", 0.5, 0, 0.5], ["In", "8l", 0, 0.1949, 0.3383]], "relaxed_in": "r²SCAN", "starting_structure": "a calculated one from the Alexandria database"}, "values": {"sites": {"Sr": {"Vzz_1e21_V_per_m2": 1.95, "asymmetry": 0.41, "isotope": "87Sr", "quadrupole_coupling_size_MHz": 14.4, "highest_NQR_line_MHz": 2.36}, "Mg": {"Vzz_1e21_V_per_m2": 1.05, "asymmetry": 1.0, "isotope": "25Mg", "quadrupole_coupling_size_MHz": 5.07, "highest_NQR_line_MHz": 1.34}, "In": {"Vzz_1e21_V_per_m2": 3.7, "asymmetry": 0.13, "Vzz_axis": "at 61° to its shortest bond (to In)", "isotope": "115In", "quadrupole_coupling_size_MHz": 69.0, "highest_NQR_line_MHz": 11.5}}}, "ground_state": {"method": "r²SCAN", "program": "dft", "energy_above_hull_meV_per_atom": 35, "magnetic_order": "none"}, "notes_on_the_results": {"notes": ["Among the atoms of In, Vzz lies along 2 different directions.", "By Löwdin's projections, In's p orbital along the axis of Vzz holds 0.72 electrons, and the two across it 0.79 each on average. These counts move charge from anions to cations, so they compare only between sites with like neighbours, and to about 0.03 electron. In our tests an imbalance of under 0.2 electron followed the gradient poorly.", "At Sr and Mg, a coarser mesh of k-points may change the gradient by up to a quarter, or by 0.04 × 10²¹ V/m² where it is small.", "Where the asymmetry is near 1, Vzz's sign and axis say little."]}, "run_times": {"this_property": ["r²SCAN single point with electric field gradients (6 atoms, 2,400 k-points): 13 s on 16 vCPUs (AMD EPYC).", "r²SCAN single point with electric field gradients (6 atoms, 1,152 k-points): 23 s on 4 vCPUs (AMD EPYC).", "r²SCAN single point (6 atoms, 576 k-points): 20 s on 4 vCPUs (AMD EPYC).", "Together these used 6.3 vCPU-minutes."]}}